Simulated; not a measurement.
{"formula": "SrBiO3", "space_group": "R3", "property": "elastic stiffness", "method": {"name": "r²SCAN, from the stresses under strains of about 1% with the atoms relaxed, at 0 K", "program": "dft", "known_error": "In our tests of r²SCAN on semiconductors and insulators without moments, the bulk modulus was typically 6% from the measured one (167 crystals), and the shear modulus 4%, mostly too high (57)."}, "notes": ["The constants are the independent ones, in Voigt's notation, with x along a and y in the plane of a and b.", "The first three moduli are a polycrystal's, as Hill's means of Reuss's and Voigt's bounds, and they give the sound speeds and the Debye temperature. The hydrostatic bulk modulus is a single crystal's, in the limit of zero pressure. The minimum conductivity is Cahill's estimate of what vibrations alone would carry in the same solid fully disordered, at high temperature, and isn't the crystal's.", "An elastically stable crystal can still have unstable vibrations.", "The values leave out spin–orbit coupling.", "The remaining notes are on the crystal's structure and ground state.", "The gap in r²SCAN is typically 20 to 30% too narrow, by our tests."], "values": {"bulk_modulus_GPa": 94.9, "shear_modulus_GPa": 36.3, "young_modulus_GPa": 96.6, "poisson_ratio": 0.33, "elastically_stable": true, "elastic_constants_GPa": {"C11": 168, "C12": 107, "C13": 58.5, "C33": 112, "C44": 40.8, "C14": -0.7, "C15": 4.6}, "density_g_per_cm3": 6.97, "hydrostatic_bulk_modulus_GPa": 90.3, "bulk_modulus_bounds_GPa": [90.3, 99.6], "shear_modulus_bounds_GPa": [35.3, 37.3], "universal_anisotropy_index": 0.39, "bulk_over_shear_modulus": 2.62, "young_moduli_along_x_y_z_GPa": [93.5, 93.5, 86.8], "linear_compressibilities_along_x_y_z_per_TPa": [2.22, 2.22, 6.63], "longitudinal_sound_speed_km_per_s": 4.54, "transverse_sound_speed_km_per_s": 2.28, "mean_sound_speed_km_per_s": 2.56, "debye_temperature_K": 300, "minimum_lattice_thermal_conductivity_W_per_m_K": 0.78}, "structure": {"cell": {"a": 6.001, "c": 15.801}, "sites": [["Sr", "3a", 0, 0, 0], ["Sr", "3a", 0, 0, 0.2686], ["Bi", "3a", 0, 0, 0.4842], ["Bi", "3a", 0, 0, 0.7834], ["O", "9b", 0.0628, 0.388, 0.066], ["O", "9b", 0.068, 0.7305, 0.55]], "relaxed_in": "r²SCAN", "starting_structure": "a calculated one from the Alexandria database"}, "ground_state": {"method": "r²SCAN", "program": "dft", "energy_above_hull_meV_per_atom": 39, "magnetic_order": "none"}, "notes_on_the_results": {"notes": ["The remaining notes are on the crystal's structure and ground state.", "The crystal lies 39 meV per atom above another structure of this formula, a measured one (COD 1008815) in space group P2_1/c."]}, "run_times": {"this_property": ["r²SCAN relaxation in a fixed cell for the elastic constants, 5 runs (10 atoms, 5×5×5 k-mesh): from 8 s (3 steps) to 22 s (5 steps) on 16 vCPUs (AMD EPYC), summing to 92 s."]}}